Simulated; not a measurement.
{"formula": "KNd(CO3)2", "space_group": "Pmn2_1", "property": "refractive index and optical absorption", "method": {"name": "r²SCAN by independent particles, moved to HSE06's gap, without excitons, local fields, phonons or spin–orbit coupling", "program": "our DFT code"}, "notes": ["The 4f electrons of Nd are held in the core, so every transition from or to them is missing, and the real crystal can absorb light below these onsets.", "The onsets share the error of HSE06's gap. In our tests on 19 crystals other than halides to which it gave over 6 eV, HSE06 missed the measured gap, mostly an edge of absorption, by 0.65 eV on average, and was usually too narrow.", "Coordinates of k are in the reciprocal axes of the conventional cell.", "The remaining notes are on the crystal's structure and ground state.", "Nd is calculated as trivalent, with its 4f electrons held in the core, so their moment and levels are left out. Its PAW file is pslibrary's, regenerated with an added f projector that was set by agreement with VASP.", "The gap in r²SCAN is usually too narrow, but the 4f levels that are left out, above all Pr's and Tb's, can really lie inside a wide gap, and make the real one narrower still."], "values": {"refractive_index_at_long_wavelengths": 1.65, "electronic_permittivity": 2.72, "refractive_index_at_589_nm": 1.67, "refractive_index_at_589_nm_by_polarisation": {"along a": 1.68, "along b": 1.68, "along c": 1.64}, "birefringence_at_long_wavelengths": 0.032, "birefringence_at_589_nm": 0.034, "abbe_number": 59, "onset_of_direct_absorption_at_1_per_μm_eV": 6.51, "onset_above_band_gap_eV": 0.23, "onset_of_direct_absorption_at_10_per_μm_eV": 7.53, "direct_absorption_at_589_nm_per_μm": 0, "efficiency_of_an_ideal_solar_cell_0.5_μm_thick_by_direct_absorption_percent": 0.0}, "structure": {"cell": {"a": 9.754, "b": 6.495, "c": 8.538}, "sites": [["K", "4b", 0.2377, 0.0456, 0], ["Nd", "2a", 0, 0.4666, 0.2325], ["Nd", "2a", 0, 0.5317, 0.7343], ["C", "2a", 0, 0.9091, 0.2305], ["C", "2a", 0, 0.9734, 0.7454], ["C", "4b", 0.2496, 0.5376, 0.9253], ["O", "2a", 0, 0.1048, 0.2122], ["O", "2a", 0, 0.1696, 0.7504], ["O", "2a", 0, 0.8667, 0.8729], ["O", "2a", 0, 0.8762, 0.6131], ["O", "4b", 0.1137, 0.8079, 0.2381], ["O", "4b", 0.1337, 0.4713, 0.4923], ["O", "4b", 0.1387, 0.4651, 0.984], ["O", "4b", 0.2455, 0.6164, 0.7863]], "relaxed_in": "r²SCAN", "starting_structure": "a calculated one from the Materials Project"}, "ground_state": {"method": "r²SCAN", "program": "our DFT code", "energy_above_hull_meV_per_atom": 0, "magnetic_order_without_4f_moments": "none"}, "notes_on_the_results": {"notes": ["Every transition is moved up by 1.26 eV, which makes the least direct gap 6.47 eV, as in HSE06. The band gap in HSE06 is 6.28 eV, and without phonons nothing is absorbed between the two.", "The transition across r²SCAN's least direct gap, at the zone-boundary point k = (0, 0.5, 0), is forbidden or nearly so: its Kane energy 2|p|²/m is under 0.01 eV. The first transition at that point whose mean Kane energy is 1 eV or more lies 1.24 eV higher.", "Some polarisation reaches 1 per μm at 6.48 eV, and at 6.68 eV all of them do, a spread of 0.20 eV. By axis, it is first reached at 6.65 eV along a, 6.48 eV along b and 6.68 eV along c.", "Up to 13 eV, the mean ε₂, smoothed, has a peak of 4.2 at 9.0 eV."], "on_the_method": {"known_error": "We have no test with 4f electrons held in the core, and in our tests on 54 other crystals with direct gaps over 1.2 eV, it missed the refractive index measured below the gap by 3% on average."}}, "run_times": {"this_property": ["Our DFT code, HSE06 single point with band energies (40 atoms, 12 k-points, bands at 6 k-points): 4.0 min on 16 vCPUs (AMD EPYC).", "Our DFT code, r²SCAN single point with independent-particle optics (40 atoms, 36 k-points, 137 empty bands): 17 min on 4 vCPUs (AMD EPYC).", "Our DFT code, r²SCAN single point with independent-particle optics (40 atoms, 36 k-points, 1 k-point for the optics, 94 empty bands): 37 s on 16 vCPUs (AMD EPYC).", "Together these used 2.4 vCPU-hours."]}}